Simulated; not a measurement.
{"formula": "Sc2Ti2N3", "space_group": "C2/m", "property": "surface energy and work function", "of": {"face": "(0 0 1)", "termination": "Ti, with N at 0.47 Å beneath it as cut"}, "method": {"name": "r²SCAN on a slab", "program": "dft", "known_error": "In our r²SCAN tests, work functions were 0.2 eV too low on average and up to 0.7 (37 faces of 16 crystals), and five elements' mean surface energies within 21% of measurement; compounds' are untested."}, "notes": ["The surface stress is rough: in our test on one face of a metal, it went from 0.8 to 1.9 N/m with the mesh and the thickness.", "The cut breaks 24.3 Sc–Ti (3.16 Å), 12.1 Ti–N (2.08 Å) and 12.1 Ti–Ti (2.86 Å) bonds per nm², for the two new faces together.", "The slab is bare and stoichiometric. A learned potential (PET-OMat) chose its cut and starting positions, from which r²SCAN relaxed it. A reconstruction may have been missed, and no other thickness was tried."], "structure": {"cell": {"a": 10.532, "b": 3.128, "c": 5.279, "beta": 105.12}, "sites": [["Sc", "4i", 0.3814, 0, 0.143], ["Ti", "4i", 0.1427, 0, 0.3505], ["N", "2a", 0, 0, 0], ["N", "4i", 0.2488, 0, 0.7427]], "relaxed_in": "r²SCAN", "starting_structure": "a calculated one from the Alexandria database", "slab": {"atoms": 21, "thickness_A": 15.3, "surface_cell": {"a": 3.13, "b": 5.49, "gamma": 73.5}}}, "values": {"surface_energy_J_per_m2": 2.18, "work_function_eV": 3.78, "tensile_surface_stress_averaged_over_directions_N_per_m": 1.1, "outer_atoms_move_out_from_slab_middle_A": {"Ti": -0.12}}, "ground_state": {"method": "r²SCAN", "program": "dft", "energy_above_hull_meV_per_atom": 41, "magnetic_order": "none"}, "run_times": {"this_property": ["The learned potential PET-OMat, first guess at the structure, which DFT may not use (7 atoms): 12 s on 4 vCPUs (Intel Xeon).", "The learned potential PET-OMat, screening and relaxations of candidate slabs, 3 runs (at most 112 atoms): from 22 s (1 face) to 2.0 min (15 faces) on 16 vCPUs, summing to 3.0 min.", "r²SCAN relaxation in a fixed cell (35 atoms, 36 k-points, cell with vacuum, 5 steps): 4 s on one H100 GPU.", "r²SCAN relaxation in a fixed cell (21 atoms, 84 k-points, cell with vacuum, 6 steps): 17 s on 16 vCPUs (AMD EPYC).", "r²SCAN single point (35 atoms, 81 k-points, cell with vacuum): 4 s on one H100 GPU.", "r²SCAN single point, 3 runs: from 38 s (7 atoms, 2,340 k-points) to 3.1 min (21 atoms, 180 k-points, cell with vacuum) on 4 vCPUs, summing to 5.2 min.", "r²SCAN relaxation in a fixed cell (28 atoms, 72 k-points, cell with vacuum, 5 steps): 5.0 min on 4 vCPUs (Intel Xeon Platinum 8259CL).", "r²SCAN single point, 2 runs: 57 s (7 atoms, 2,592 k-points) and 2.8 min (28 atoms, 162 k-points, cell with vacuum) on 4 vCPUs (Intel Xeon 6975P-C).", "Together these used 1.8 vCPU-hours and 8 s of an H100.", "These runs were for 3 cuts of its faces together."]}}